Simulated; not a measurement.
{"formula": "BaCaTe2", "space_group": "I4_1/amd", "property": "orbital make-up of the electronic states", "method": {"name": "r²SCAN+rVV10, with Löwdin's projections of the states", "program": "our DFT code", "known_error": "In our tests on 61 crystals, our DFT code and VASP agreed within 0.05 eV on a centre and 1 point on a share nine times in ten, but another choice of orbitals often changes a share by 10 to 60% of itself, and typically moves a centre by 0.1 eV, or by 0.3 for an early metal's d and 0.7 for a metal's p."}, "notes": ["Our DFT code projects the states on free atoms' orbitals, made orthogonal by Löwdin's method, and our own script averages over energy, so counts and shares are approximate.", "A shell's centre is the mean energy of the middle 80% of its filled states, over all its element's atoms, and its marks are the means around their 10% and 90% points. Its count includes its share of the bonds, so a formally empty shell has one too.", "Energies are from the valence-band top, and states are counted down to −17 eV. A shell may have gaps between its marks, so its centre is a mean and needn't be a level. Weight in a distant band can pull a mark far out, and the centre too.", "The shares of the highest filled and the lowest empty state are means over any states that are degenerate with them. Those within 0.3 eV can differ, since a flatter band nearby can outweigh that state.", "The rest of the states lies in shells that aren't named, such as most elements' outer s, or in no orbital, as between the atoms. Most metals' empty p shells aren't projected on, so their neighbours' counts and shares take in part of that weight.", "The empty d shells of Ba and Ca are projected on for the shares, and not for the counts.", "The d shells of Ba and Ca are wide enough to take in part of the neighbours' states, so their weight in the filled states can be too high.", "These states are calculated without spin–orbit coupling, which would split Ba 5p and Te 5p.", "The remaining notes are on the crystal's structure and ground state.", "The gap in r²SCAN+rVV10 is typically 20 to 30% too narrow, by our tests.", "With spin–orbit coupling a gap in r²SCAN+rVV10 is usually too narrow, so it needn't be nearer the real one than the gap without."], "caution": "The crystal's structure or ground state is in some doubt; see the notes after the results.", "structure": {"origin_choice": 2, "cell": {"a": 6.753, "c": 13.287}, "sites": [["Ba", "4a", 0, 0.75, 0.125], ["Ca", "4b", 0, 0.25, 0.375], ["Te", "8e", 0, 0.25, 0.1376]], "relaxed_in": "r²SCAN+rVV10", "starting_structure": "a calculated one from the Alexandria database"}, "values": {"filled_shells": {"Ba 5p": {"electrons_per_atom": 6.0, "centre_eV": -12.54, "lower_mark_eV": -12.7, "upper_mark_eV": -11.8}, "Te 5s": {"electrons_per_atom": 1.9, "centre_eV": -9.6, "lower_mark_eV": -10.4, "upper_mark_eV": -9.4}, "Te 5p": {"electrons_per_atom": 5.4, "centre_eV": -1.25, "lower_mark_eV": -2.2, "upper_mark_eV": -0.6}}, "shares_within_0.3_eV_of_the_valence_band_top_percent": {"Te 5p": 92, "Ba 5d": 3, "Ca 3d": 2, "the rest": 2}, "shares_within_0.3_eV_of_the_conduction_band_bottom_percent": {"Ba 5d": 60, "Ca 3d": 33, "Te 5p": 2, "the rest": 5}, "shares_of_the_highest_filled_state_percent": {"Te 5p": 97, "the rest": 2}, "shares_of_the_lowest_empty_state_percent": {"Ba 5d": 59, "Ca 3d": 37, "the rest": 4}}, "ground_state": {"method": "r²SCAN+rVV10", "program": "our DFT code", "energy_above_hull_meV_per_atom": 57, "magnetic_order": "none"}, "notes_on_the_results": {"notes": ["The highest energy at which Ba 5p holds most of the states is −12.36 eV, and the next band begins 2.15 eV above that.", "The remaining notes are on the crystal's structure and ground state.", "Another structure of this formula, one from Alexandria in space group R-3m, lies 31 meV per atom below the crystal."]}, "run_times": {"this_property": ["Our DFT code, r²SCAN+rVV10 single point with density of states, 2 runs (8 atoms, 4×4×4 k-mesh, 9×9×9 k-mesh for the density of states): 16 s each on 16 vCPUs (Intel Xeon).", "Of these, the runs added for the analysis of the shells (methods run: r²SCAN+rVV10) used 4.3 vCPU-minutes.", "Of these, the runs added for the analysis of the band edges (methods run: r²SCAN+rVV10) used 4.3 vCPU-minutes.", "A calculation may also rest on runs that weren't added for it."]}}